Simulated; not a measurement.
{"formula": "Rb3Ce2AcSe6", "space_group": "C2/m", "property": "magnetic ground state among collinear orders", "method": {"name": "r²SCAN+rVV10", "program": "dft", "known_error": "On compounds of Ce, Yb and the actinides in our tests, it told rightly whether a magnet has a net moment or is an antiferromagnet in 29 of 41, and gave moments to 30 of 43 that have no magnetic order."}, "notes": ["The moments are spins alone, and a site's is that within a sphere whose radius is about 0.4 of its atom's shortest bond.", "The values with spin–orbit coupling rest on a further run, with no atom moved and the spins started along c. All the others leave it out. A small change in Ce's spin doesn't show that the coupling matters little.", "r²SCAN leaves the 4f electron of trivalent Ce at the Fermi level, which can make an insulator a metal. A partly filled 4f shell has several states in r²SCAN, and a calculation can end in one that is up to 0.1 eV per atom above the lowest.", "The moment on Ce is the spin alone, without the orbital moment, which opposes the spin and is usually larger."], "caution": "Some of these results are doubtful; see the notes after them.", "structure": {"cell": {"a": 7.717, "b": 13.368, "c": 8.298, "beta": 108.1}, "sites": [["Rb", "2a", 0, 0, 0], ["Rb", "4g", 0, 0.3349, 0], ["Ce", "4h", 0, 0.1668, 0.5], ["Ac", "2d", 0, 0.5, 0.5], ["Se", "4i", 0.2254, 0, 0.7055], ["Se", "8j", 0.2403, 0.3284, 0.7056]], "relaxed_in": "r²SCAN+rVV10", "starting_structure": "a calculated one from the Alexandria database"}, "values": {"magnetic_order": "antiferromagnetic", "kind_of_order_is_decided_in_this_method": true, "net_moment_μB_per_formula_unit": 0.0, "site_moments_μB": {"Ce": [1.02, -1.02]}, "with_spin_orbit": {"sizes_of_spin_moments_μB": {"Ce": 1.01}}, "without_it_on_the_same_k_points": {"sizes_of_spin_moments_μB": {"Ce": 1.02}}, "list_of_orders": [{"order": "spins opposed in all of the Ce–Ce pairs at 4.46 Å and none at 8.29 Å", "energy_meV_per_magnetic_atom": -0.5}, {"order": "the ground state's order (spins opposed in all of the Ce–Ce pairs at 4.46 Å and all at 8.29 Å)", "energy_meV_per_magnetic_atom": -0.5}, {"order": "spins opposed in 2/3 of the Ce–Ce pairs at 4.46 Å and none at 8.29 Å", "energy_meV_per_magnetic_atom": -0.2}, {"order": "spins opposed in 2/3 of the Ce–Ce pairs at 4.46 Å and all at 8.29 Å", "energy_meV_per_magnetic_atom": -0.2}, {"order": "parallel spins", "energy_meV_per_magnetic_atom": 0}]}, "ground_state": {"method": "r²SCAN+rVV10", "program": "dft", "energy_above_hull_meV_per_atom": 3}, "notes_on_the_results": {"notes": ["By their coarse meshes of k-points, the list's energies can be several meV off.", "The lowest orders that were compared lie within 1 meV per magnetic atom of each other, so in this method the crystal would order only below about 10 K, if at all, unless other pairs of spins couple more strongly.", "Spins are opposed in all of the Ce–Ce pairs at 4.46 Å. The spins form alternating (010) layers, 2.2 to 4.5 Å apart.", "This is the lowest state found from 11 collinear starts. The list's distances and energies, per Ce, are from rougher runs with fewer k-points, on the structure relaxed from parallel spins. With the full k-points, and relaxed only where that promised a gain, this state lies 0.5 meV per Ce below parallel spins. Relaxing this order promised next to no gain, so its structure is the one to which the parallel start relaxed. The list leaves out further states, from −0.2 up.", "Beside the open 4f shell of trivalent Ce, the gap in r²SCAN+rVV10 usually opens at the 4f levels, and one of this size was typically a third of HSE06's in our tests."]}}